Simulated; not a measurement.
{"formula": "Rb2Cu3FeF12", "space_group": "P1", "property": "Bader charges", "method": {"name": "r²SCAN+U (U = 3 eV on Cu and 2.5 eV on Fe), with Bader's analysis of the density", "program": "our DFT code", "known_error": "In our tests on over 100 crystals, our DFT code's and VASP's mean charges of an element differed by 0.01 e in the median, and by about 0.3 e at most, in perchlorates, where our DFT code's match a calculation with all the electrons."}, "notes": ["Sites are numbered by element in the order of the structure's list, and are given only where an element's atoms differ by 0.05 e or more.", "A Bader charge is not an oxidation state: in a salt it's usually smaller, and in an alloy it also counts how the atoms share the space.", "Our own script averages the atoms' charges, and gives any maximum of the density on a bond between two like atoms of a non-metal or metalloid to those atoms.", "The remaining notes are on the crystal's structure and ground state.", "In our tests on five chlorides and bromides, the gap in r²SCAN with a U was up to 1.5 eV too narrow. We have tested no fluoride, whose gap may be several eV too narrow.", "r²SCAN+U can choose the wrong magnetic order, or give one to a crystal that really has none.", "Where Cu is beyond divalent, the gap and the moments can be false: r²SCAN with a U gave both to LaCuO₃, whose films are paramagnetic metals (Wang et al., arXiv:2504.07369, 2025).", "With a U, an order of the d orbitals can distort a crystal far more than it really does."], "caution": "The crystal's structure or ground state is in some doubt; see the notes after the results.", "values": {"mean_charges_e": {"Rb": 0.94, "Cu": 1.58, "Fe": 2.15, "F": -0.73}, "charges_of_unlike_sites_e": {"Cu1": 1.5, "Cu2": 1.75, "Cu3": 1.49, "F1": -0.76, "F2": -0.75, "F3": -0.75, "F4": -0.76, "F5": -0.72, "F6": -0.71, "F7": -0.72, "F8": -0.71, "F9": -0.71, "F10": -0.71, "F11": -0.71, "F12": -0.73}, "mean_basin_volumes_Å3": {"Rb": 29.4, "Cu": 8.1, "Fe": 7.1, "F": 14.6}}, "structure": {"cell": {"a": 6.972, "b": 7.233, "c": 7.283, "alpha": 92.57, "beta": 118.18, "gamma": 118.04}, "sites": [["Rb", "1a", 0, 0, 0], ["Rb", "1a", 0.4755, 0.2422, 0.7154], ["Cu", "1a", 0.2365, 0.6493, 0.324], ["Cu", "1a", 0.7318, 0.1509, 0.3188], ["Cu", "1a", 0.7319, 0.6493, 0.3243], ["Fe", "1a", 0.233, 0.6501, 0.8198], ["F", "1a", 0.0033, 0.744, 0.6695], ["F", "1a", 0.0913, 0.5747, 0.9977], ["F", "1a", 0.3831, 0.7393, 0.6488], ["F", "1a", 0.4762, 0.5717, 0.9766], ["F", "1a", 0.4786, 0.5723, 0.3879], ["F", "1a", 0.4849, 0.9913, 0.3872], ["F", "1a", 0.4906, 0.9597, 0.018], ["F", "1a", 0.5887, 0.3222, 0.235], ["F", "1a", 0.8739, 0.9777, 0.3955], ["F", "1a", 0.9707, 0.3087, 0.2423], ["F", "1a", 0.9748, 0.3449, 0.619], ["F", "1a", 0.9887, 0.7192, 0.2648]], "relaxed_in": "r²SCAN+U (U = 3 eV on Cu and 2.5 eV on Fe)", "starting_structure": "a guess, made by putting other elements into another crystal's structure, and relaxing or resizing it with learned potentials"}, "ground_state": {"method": "r²SCAN+U", "program": "our DFT code", "energy_above_hull_meV_per_atom": 2, "magnetic_order": "antiferromagnetic", "kind_of_order_is_decided_in_this_method": false}, "notes_on_the_results": {"notes": ["The remaining notes are on the crystal's structure and ground state.", "The crystal's relaxation began in space group R-3m with 18 atoms in the primitive cell, and didn't keep that symmetry.", "The magnetic order is undecided, since the lowest states are too close to rank with confidence."]}, "run_times": {"this_property": ["Our DFT code, r²SCAN+U single point with Bader charges (36 atoms, 75 k-points, spin-polarised): 2.3 min on 16 vCPUs (Intel Xeon)."]}}